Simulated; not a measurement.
{"formula": "Sr(OH)Br·4H2O", "space_group": "P-1", "property": "spin–orbit splittings at the band edges", "method": {"name": "r²SCAN with spin–orbit coupling", "program": "dft", "known_error": "In our tests on 11 semiconductors with no atom heavier than tellurium, r²SCAN's split-off energies were typically 5% under the measured ones (in Carrier and Wei, arXiv:cond-mat/0403409), while its gaps are usually too narrow, and its spin splittings have had only one test against measurement (Sakano et al., arXiv:1205.3005)."}, "notes": ["The bands, and so the gap, were made self-consistent with spin–orbit coupling, with no atom moved.", "The crystal has an inversion, which with time reversal keeps every level twofold, so no band's spins are split.", "The remaining notes are on the crystal's structure and ground state.", "The gap in r²SCAN+rVV10 is typically 20 to 30% too narrow, by our tests."], "values": {"r²SCAN_gap_without_the_coupling_eV": 4.77, "r²SCAN_gap_with_the_coupling_eV": 4.71, "valence_top_at": "Γ", "conduction_bottom_at": "Γ", "valence_spin_splitting_meV": 0, "valence_spin_splitting_coefficient_α_eV_Å": 0, "conduction_spin_splitting_meV": 0, "conduction_spin_splitting_coefficient_α_eV_Å": 0}, "structure": {"cell": {"a": 5.933, "b": 7.537, "c": 7.645, "alpha": 89.93, "beta": 72.13, "gamma": 88.46}, "sites": [["Sr", "2i", 0.1732, 0.4586, 0.2162], ["O", "2i", 0.142, 0.6585, 0.9347], ["O", "2i", 0.1765, 0.6608, 0.5021], ["O", "2i", 0.1973, 0.318, 0.6823], ["O", "2i", 0.4578, 0.3343, 0.9056], ["O", "2i", 0.4794, 0.3129, 0.3491], ["H", "2i", 0.1042, 0.7817, 0.972], ["H", "2i", 0.1281, 0.2005, 0.6992], ["H", "2i", 0.1457, 0.7819, 0.4699], ["H", "2i", 0.2928, 0.6648, 0.8279], ["H", "2i", 0.3079, 0.3198, 0.5508], ["H", "2i", 0.3142, 0.6709, 0.5526], ["H", "2i", 0.3641, 0.3265, 0.8179], ["H", "2i", 0.4727, 0.7845, 0.0951], ["H", "2i", 0.4586, 0.1887, 0.3271], ["Br", "2i", 0.1634, 0.0098, 0.2133]], "relaxed_in": "r²SCAN+rVV10", "starting_structure": "a guess, made by putting other elements into another crystal's structure, and relaxing or resizing it with learned potentials"}, "ground_state": {"method": "r²SCAN+rVV10", "program": "dft", "energy_above_hull_meV_per_atom": 0, "magnetic_order": "none"}, "notes_on_the_results": {"notes": ["Without the coupling, neither edge is a threefold level that lies clear of the other bands, so no split-off energy is given."]}, "run_times": {"this_property": ["r²SCAN single point, 2 runs (32 atoms): 5 s (36 k-points) and 20 s (144 k-points) on 16 vCPUs.", "r²SCAN single point with band energies, 2 runs (32 atoms, 36 k-points): 9 s (bands at 8 k-points) and 12 s (bands at 112 k-points) on 16 vCPUs (Intel Xeon).", "r²SCAN+SOC single point with band energies (32 atoms, 36 k-points, with a search for the band edges over many further k-points): 17 s on 16 vCPUs (Intel Xeon).", "Together these used 17 vCPU-minutes."]}}